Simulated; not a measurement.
{"formula": "Ba2BN2F", "space_group": "Pnma", "property": "relaxed structure and formation energy", "method": {"name": "r²SCAN", "program": "dft", "known_error": "On compounds other than oxides and halides in our tests, it missed measured formation enthalpies by 0.06 eV per atom and volumes by 1.6% on average. Its competing phases and elements may have used any of our builds. Put on one zero, their energies agreed within 0.13 meV per atom in nine of ten, but about one magnetic run in fifty ended in another state."}, "notes": ["A learned potential took the relaxation's first steps, and DFT finished it. No distortion of lower symmetry was looked for, except any that an order of spins or orbitals brings, so the crystal may be unstable against one.", "The hull is built from a list of measured and predicted phases of these elements, in the same method. Most of those were relaxed by a learned potential and then loosely by DFT, which in a few left the potential's cell as it was.", "A label such as Ba1 counts that element's sites, in the structure's order.", "The formation energy is relative to bcc Ba, α-rhombohedral B, N₂ molecules and F₂ molecules.", "Our list of phases has no other structure of this formula, so none was compared.", "The gap in r²SCAN is typically 20 to 30% too narrow, by our tests."], "values": {"formation_energy_eV_per_atom": -1.971, "energy_above_hull_meV_per_atom": 0, "cohesive_energy_eV_per_atom": 5.42, "band_gap_eV": 2.97, "gap_is_direct": true, "least_direct_gap_eV": 2.97, "density_g_per_cm3": 4.71, "volume_Å3_per_atom": 19.52, "magnetic_order": "none", "dimensions_of_bonding": 3, "is_polar": false, "nearest_neighbours_Å": {"B–N": 1.34, "Ba–F": 2.63}, "neighbours": {"Ba1": "1 F at 2.66 Å and 5 N (1 at 2.76, 2 at 2.81 and 2 at 2.95 Å) [BaFN₅ octahedron, angles 86 to 97°]", "Ba2": "3 F (2 at 2.63 and 1 at 2.68 Å) and 3 N (1 at 2.76 and 2 at 2.97 Å) [2 more N at 3.57 Å]", "B": "2 N at 1.34 and 1.35 Å (174° apart)", "N1": "1 B at 1.35 Å and 5 Ba (1 at 2.76, 2 at 2.95 and 2 at 2.97 Å)", "N2": "1 B at 1.34 Å and 3 Ba (1 at 2.76 and 2 at 2.81 Å)", "F": "4 Ba (2 at 2.63, 1 at 2.66 and 1 at 2.68 Å)"}, "shortest_distances_of_other_pairs_Å": {"Ba–B": 3.05}, "lowest_mixture_of_other_formulas": [{"formula": "Ba8B5N10F", "space_group": "P-1", "share_of_atoms": 0.8, "formation_energy_eV_per_atom": -1.417, "structure_is_from": "the Materials Project"}, {"formula": "BaF2", "space_group": "Fm-3m", "share_of_atoms": 0.2, "formation_energy_eV_per_atom": -4.183, "structure_is_from": "the Materials Project"}], "energy_above_that_mixture_meV_per_atom": -1}, "structure": {"cell": {"a": 10.607, "b": 4.192, "c": 10.536}, "sites": [["Ba", "4c", 0.0287, 0.25, 0.1654], ["Ba", "4c", 0.1777, 0.25, 0.5144], ["B", "4c", 0.2226, 0.25, 0.8299], ["N", "4c", 0.1422, 0.25, 0.9293], ["N", "4c", 0.3111, 0.25, 0.7397], ["F", "4c", 0.4495, 0.25, 0.0949]], "relaxed_in": "r²SCAN", "before_relaxation": {"source": "a guess, made by putting other elements into another crystal's structure, and relaxing or resizing it with learned potentials", "space_group": "Pnma", "cell": {"a": 10.569, "b": 4.191, "c": 10.563}, "sites": [["Ba", "4c", 0.0281, 0.25, 0.1646], ["Ba", "4c", 0.1777, 0.25, 0.5166], ["B", "4c", 0.2239, 0.25, 0.8305], ["N", "4c", 0.1434, 0.25, 0.93], ["N", "4c", 0.3117, 0.25, 0.7396], ["F", "4c", 0.4498, 0.25, 0.0948]]}}, "notes_on_the_results": {"notes": ["Through its 5 N and 1 F, Ba1 shares edges with 7 Ba, and corners with 5 Ba (Ba–F/N–Ba 97 to 177°). Through its 3 N and 3 F, Ba2 shares edges with 7 Ba, and corners with 5 Ba (Ba–F/N–Ba 97 to 177°). That count leaves out B.", "The relaxed crystal is itself among the listed phases, one built by analogy with a form of Sr₂BN₂F.", "No moments survive from a start with parallel spins.", "The band gap is direct, at Γ."]}, "run_times": {"relaxation_and_ground_state": ["The learned potential PET-MAD, first guess at the structure, which DFT may not use (24 atoms): 11 s on 4 vCPUs (Intel Xeon).", "r²SCAN single point (24 atoms, 24 k-points, spin-polarised): 26 s on 4 vCPUs (AMD EPYC).", "r²SCAN single point (24 atoms, 84 k-points): 11 s on 16 vCPUs (AMD EPYC).", "r²SCAN relaxation (24 atoms, 24 k-points, 5 steps): 13 s on 16 vCPUs (AMD EPYC).", "r²SCAN single point with band energies (24 atoms, 24 k-points, bands at 58 k-points): 15 s on 16 vCPUs (AMD EPYC).", "r²SCAN single point with band energies (24 atoms, 24 k-points, bands at 4 k-points): 12 s on 4 vCPUs (AMD EPYC).", "Together these used 14 vCPU-minutes."]}}